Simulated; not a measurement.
{"formula": "Dy4Ir7Ge6", "space_group": "Im-3m", "property": "orbital make-up of the electronic states", "method": {"name": "r²SCAN, with Löwdin's projections of the states", "program": "our DFT code", "known_error": "In our tests on 61 crystals, our DFT code and VASP agreed within 0.05 eV on a centre and 1 point on a share nine times in ten, but another choice of orbitals often changes a share by 10 to 60% of itself, and typically moves a centre by 0.1 eV, or by 0.3 for an early metal's d and 0.7 for a metal's p."}, "notes": ["Our DFT code projects the states on free atoms' orbitals, made orthogonal by Löwdin's method, and our own script averages over energy, so counts and shares are approximate.", "A shell's centre is the mean energy of the middle 80% of its filled states, over all its element's atoms, and its marks are the means around their 10% and 90% points. Its count includes its share of the bonds, so a formally empty shell has one too.", "Energies are from the Fermi level, and states are counted down to −12 eV, or −17 for Dy 5d, Ge 4s and Ge 4p. A shell may have gaps between its marks, so its centre is a mean and needn't be a level. Weight in a distant band can pull a mark far out, and the centre too.", "Densities of states are of both spins, and are converged to about 5%, except beside narrow peaks and in dips. Those at the Fermi level are averaged over about 0.1 eV, so beside a steep edge they take in its tail.", "The rest of the states lies in shells that aren't named, such as most elements' outer s, or in no orbital, as between the atoms. Most metals' empty p shells aren't projected on, so their neighbours' counts and shares take in part of that weight.", "The d shell of Dy is wide enough to take in part of the neighbours' states, so its weight in the filled states and at the Fermi level can be too high.", "These states are calculated without spin–orbit coupling, which would split Ir 5d.", "The remaining notes are on the crystal's structure and ground state.", "Dy is calculated as trivalent, with its 4f electrons held in the core, so their moment and levels are left out. Its PAW file is pslibrary's, regenerated with an added f projector that was set by agreement with VASP.", "The ground state's values with spin–orbit coupling are our DFT code's without it, plus the changes that VASP finds in r²SCAN, since our DFT code can't add it with our PAW files that hold 4f electrons in the core."], "structure": {"cell": {"a": 8.346}, "sites": [["Dy", "8c", 0.25, 0.25, 0.25], ["Ir", "2a", 0, 0, 0], ["Ir", "12d", 0.25, 0, 0.5], ["Ge", "12e", 0.3195, 0, 0]], "relaxed_in": "r²SCAN", "starting_structure": "a calculated one from the Materials Project"}, "values": {"filled_shells": {"Dy 5d": {"electrons_per_atom": 2.2, "centre_eV": -3.54, "lower_mark_eV": -8.1, "upper_mark_eV": -0.9}, "Ir 5d": {"electrons_per_atom": 8.0, "centre_eV": -3.0, "lower_mark_eV": -5.3, "upper_mark_eV": -1.1}, "Ge 4s": {"electrons_per_atom": 1.3, "centre_eV": -9.45, "lower_mark_eV": -11.2, "upper_mark_eV": -4.7}, "Ge 4p": {"electrons_per_atom": 2.9, "centre_eV": -3.76, "lower_mark_eV": -6.5, "upper_mark_eV": -1.0}}, "states_at_the_fermi_level_per_eV_per_atom": 0.3, "mean_states_per_eV_per_atom_in_ranges_from_the_fermi_level": {"−1.5 to 0 eV": 0.59, "−0.3 to 0 eV": 0.33, "0 to 0.3 eV": 0.31, "0 to 1.5 eV": 0.27}, "shares_at_the_fermi_level_percent": {"Ir 5d": 48, "Dy 5d": 28, "Ge 4p": 14, "Ge 4s": 1, "the rest": 9}, "states_at_the_fermi_level_per_eV_per_atom_of_its_element": {"Dy 5d": 0.35, "Ir 5d": 0.35, "Ge 4s": 0.008, "Ge 4p": 0.12}}, "ground_state": {"method": "r²SCAN", "program": "our DFT code", "energy_above_hull_meV_per_atom": 0, "magnetic_order_without_4f_moments": "none"}, "notes_on_the_results": {"notes": ["Within 1.5 eV of the Fermi level the density of states, per eV and atom and averaged over about 0.1 eV, is highest (1.22) at −1.35 eV. Within 1.5 eV of the Fermi level it is lowest (0.11) at +0.65 eV."]}, "run_times": {"this_property": ["Our DFT code, r²SCAN single point with density of states (17 atoms, 6×6×6 k-mesh, 11×11×11 k-mesh for the density of states): 25 s on 16 vCPUs (AMD EPYC)."]}}